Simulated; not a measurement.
{"material": "amorphous Ge₂₃Te₄₁S₃₆", "family": "selector and phase-change alloys", "design": {"base": "Te", "second": "Ge", "second_percent": 23, "third": "S", "third_percent": 36, "fourth": null, "fourth_percent": 0}, "nominal_atomic_percent": {"Ge": 23.0, "S": 36.0, "Te": 41.0}, "method": "One cell of this glass, which learned potentials quenched from the melt and DFT then relaxed. One cell's values scatter about the glass's. The melts were cooled under a load, which was chosen to bring six trial glasses near their measured densities. So fast a quench leaves more disorder than a real glass has, and the composition may really crystallise or unmix. VASP then calculated the cells in r²SCAN+rVV10 at one k-point, without spin. A cell counts as relaxed if no force is over 0.15 eV/Å. A learned potential proposes how the ions follow a strain or a field, and directions in which it slides are pinned. That can leave one cell's modulus a fifth too high. The moduli are Voigt's averages, an upper bound. Neighbours are counted within 0.4 Å of the sum of their covalent radii but not across four-membered rings, and their means are over the atoms. The mean bond length averages each kind of bond's median. The formation energy is from the elements' crystals and molecules, whose runs had their own cutoff and k-meshes, with no correction. The electrons' responses are plain r²SCAN's. The spectrum is of independent electrons on a finer mesh, with the empty bands raised by HSE06's shift. Tauc's line is fitted where α is 100,000 to 400,000 per cm. The index is at 1550 nm, from that spectrum alone. The index leaves out the defects' absorption, below the Tauc gap or under 0.25 eV in r²SCAN. A nearly gapless cell's index can be a fifth from the others'.", "check_against_measurements": {"summary": "Against measurements on chalcogenide films and glasses, this method's mean error, and its root-mean-square error in a change, were: density 3% low and 4% (32 cases, and 1 with no value); Young's modulus 14% low and 20% (32 cases); index 7% high and 11% (18 cases); dielectric constant κ 4% high and 24% (8 cases, and 2 with no value); Tauc gap 22% low and 29% (27 cases). Over amorphous materials of all sorts, they were 1% high and 2% for 50 bond lengths, and 1% high and 13% for 53 coordination numbers. Between like materials the Tauc gap did no better than predicting no change. There were too few cases to judge dielectric constant κ. No formation energy or thermal conductivity was compared.", "properties": {"density": {"bar": "met", "least_change_taken_as_resolved": "10%"}, "Young's modulus": {"bar": "missed, with an error in a change of 20%, against a bar of 13% and 44% for predicting no change", "least_change_taken_as_resolved": "22%"}, "refractive index": {"bar": "missed, with an error in a change of 11%, against a bar of 3.5% and 22% for predicting no change", "least_change_taken_as_resolved": "13%"}, "mean bond length": {"bar": "missed, with an error in a change of 2.7% among films, against a bar of 2% and 22% for predicting no change", "least_change_taken_as_resolved": "4%"}, "mean coordination number": {"bar": "missed, with an error in a change of 13% (15% among films), against a bar of 10% and 69% for predicting no change", "least_change_taken_as_resolved": "17%"}}, "failed": {"Tauc gap, between like materials": "an error in a change of 29%, against a bar of 9% and 24% for predicting no change"}}, "caution": "Some of these results are doubtful; see the notes after them.", "atoms_in_the_cell": {"Ge": 23, "S": 36, "Te": 41}, "density_g_per_cm3": 4.212, "youngs_modulus_gpa": 17.876, "mean_coordination": 2.5, "mean_bond_length_angstrom": 2.45, "formation_energy_ev_per_atom": -0.118, "static_dielectric_constant": 13.615, "refractive_index": 3.046, "tauc_gap_ev": 1.121, "bulk_modulus_gpa": 14.626, "shear_modulus_gpa": 6.895, "electronic_dielectric_constant": 8.946, "hse06_gap_between_levels_at_gamma_ev": 1.158, "failures": [], "structure_from_the_learned_potential": {"cubic_cell_side_angstrom": 14.585, "positions_angstrom": {"Ge": [[10.29, 6.423, 13.417], [14.157, 10.863, 10.846], [7.806, 5.417, 0.927], [8.95, 3.008, 6.054], [13.391, 11.311, 2.757], [11.414, 9.769, 5.621], [13.931, 2.317, 8.852], [10.123, 0.774, 11.998], [2.936, 0.495, 0.042], [14.489, 13.698, 9.191], [12.684, 14.123, 3.125], [12.578, 1.213, 10.604], [0.506, 2.117, 1.96], [9.642, 1.144, 3.24], [9.157, 13.894, 0.326], [0.555, 9.479, 13.289], [7.011, 12.065, 1.177], [5.452, 2.643, 7.257], [12.213, 11.473, 7.966], [7.799, 3.64, 12.564], [7.884, 8.682, 0.178], [7.076, 0.106, 5.282], [7.011, 7.588, 3.332]], "S": [[10.292, 11.315, 6.841], [10.022, 5.617, 0.869], [0.364, 8.805, 11.13], [9.531, 8.552, 13.257], [12.019, 11.014, 10.157], [1.067, 0.878, 8.492], [0.332, 9.961, 1.98], [0.944, 11.757, 9.328], [10.146, 1.183, 1.068], [7.403, 8.183, 5.383], [10.607, 0.406, 9.87], [5.062, 0.905, 5.874], [13.133, 1.705, 2.96], [9.197, 12.108, 1.65], [9.52, 4.889, 11.925], [14.091, 12.813, 4.283], [10.347, 13.431, 13.072], [13.848, 14.106, 11.275], [8.04, 1.406, 12.325], [7.433, 0.936, 3.245], [6.544, 10.383, 14.289], [10.784, 14.134, 4.305], [13.335, 9.927, 6.8], [10.11, 3.152, 4.129], [14.309, 11.542, 12.956], [7.333, 5.362, 3.059], [12.626, 12.86, 1.292], [7.117, 3.491, 0.099], [12.862, 13.562, 7.666], [6.57, 6.91, 14.404], [11.804, 2.168, 12.477], [8.647, 0.862, 6.681], [0.714, 1.008, 0.015], [11.578, 10.144, 3.432], [6.956, 13.931, 14.524], [8.587, 8.775, 2.264]], "Te": [[6.779, 1.885, 9.408], [1.919, 10.299, 5.224], [12.34, 6.786, 9.597], [1.343, 5.259, 3.951], [0.426, 3.149, 12.331], [7.851, 12.894, 9.059], [10.575, 3.908, 7.866], [3.157, 3.47, 12.301], [3.147, 3.574, 7.862], [3.974, 7.153, 10.387], [3.017, 12.576, 6.251], [6.858, 4.533, 6.209], [4.542, 8.025, 2.676], [10.26, 7.417, 5.681], [3.039, 9.234, 13.925], [4.195, 2.039, 1.692], [6.605, 8.638, 8.368], [4.203, 11.126, 8.364], [2.978, 12.52, 0.653], [12.686, 6.227, 6.453], [13.589, 8.248, 0.367], [0.371, 4.636, 1.394], [12.615, 2.425, 6.668], [8.121, 11.433, 11.328], [3.898, 0.44, 12.241], [4.373, 8.968, 5.268], [8.191, 6.562, 9.283], [12.751, 6.348, 12.783], [5.189, 13.535, 9.303], [14.453, 7.448, 4.599], [0.228, 4.508, 9.882], [2.855, 6.485, 12.813], [3.772, 12.15, 12.607], [2.375, 1.43, 3.62], [5.983, 9.681, 10.89], [3.585, 6.138, 6.585], [5.323, 12.196, 3.157], [2.104, 7.599, 8.373], [10.204, 8.417, 9.646], [5.889, 4.099, 10.833], [7.164, 12.118, 5.232]]}}, "structure_relaxed_by_dft": {"cubic_cell_side_angstrom": 14.7, "positions_angstrom": {"Ge": [[10.311, 6.457, 13.586], [14.078, 10.914, 10.876], [7.701, 5.574, 0.954], [9.185, 2.889, 6.123], [13.575, 11.449, 2.672], [11.393, 10.017, 5.584], [14.135, 2.397, 9.169], [10.145, 0.84, 12.124], [3.193, 0.224, 0.591], [14.54, 13.8, 9.337], [12.86, 14.269, 3.123], [12.617, 1.24, 10.736], [0.658, 2.154, 2.134], [9.784, 1.104, 3.292], [9.285, 13.999, 0.367], [0.27, 9.427, 13.299], [7.137, 12.101, 1.237], [5.694, 2.517, 7.422], [12.231, 11.69, 7.974], [7.768, 3.718, 12.714], [7.924, 8.807, 0.063], [7.31, 14.661, 5.404], [6.975, 7.884, 3.273]], "S": [[10.326, 11.612, 6.811], [9.917, 5.719, 0.937], [14.665, 8.773, 11.129], [9.611, 8.596, 13.301], [11.969, 11.212, 10.154], [1.084, 0.877, 8.759], [0.367, 10.145, 1.808], [0.845, 11.818, 9.436], [10.252, 1.184, 1.106], [7.395, 8.534, 5.326], [10.61, 0.523, 9.973], [5.291, 0.693, 6.141], [13.311, 1.75, 2.968], [9.359, 12.17, 1.631], [9.541, 4.91, 12.099], [14.25, 12.926, 4.253], [10.368, 13.57, 13.15], [13.795, 14.162, 11.4], [8.089, 1.466, 12.628], [7.583, 0.832, 3.362], [6.63, 10.549, 14.304], [10.976, 14.243, 4.337], [13.287, 10.085, 6.816], [10.252, 3.122, 4.15], [14.271, 11.545, 13.005], [7.235, 5.623, 3.103], [12.734, 13.03, 1.273], [6.956, 3.66, 0.106], [12.993, 13.762, 7.719], [6.549, 7.069, 14.455], [11.847, 2.213, 12.606], [8.911, 0.75, 6.771], [0.998, 0.702, 0.416], [11.812, 10.163, 3.401], [7.063, 14.039, 0.083], [8.608, 8.96, 2.163]], "Te": [[6.936, 1.811, 9.635], [1.771, 10.379, 5.429], [12.826, 6.722, 8.664], [1.405, 5.548, 3.804], [0.395, 2.819, 12.799], [7.66, 13.133, 9.172], [10.749, 4.093, 7.823], [3.06, 2.918, 11.982], [3.38, 3.479, 8.018], [3.93, 7.126, 10.421], [3.052, 12.708, 6.094], [7.017, 4.331, 6.187], [4.49, 8.229, 2.582], [9.994, 7.763, 5.535], [2.814, 9.198, 13.827], [4.351, 1.785, 2.289], [6.779, 8.748, 8.476], [4.166, 11.33, 8.297], [3.42, 12.37, 0.493], [12.538, 6.397, 5.774], [13.639, 8.063, 0.34], [0.62, 4.607, 1.275], [13.036, 2.832, 6.876], [7.97, 11.68, 11.409], [4.568, 0.857, 13.069], [4.068, 8.877, 5.254], [8.325, 6.712, 9.52], [12.787, 6.152, 13.126], [4.896, 13.724, 9.497], [14.41, 7.671, 4.128], [0.336, 4.449, 10.533], [2.737, 6.596, 12.836], [4.124, 12.808, 12.257], [2.298, 1.616, 4.06], [5.916, 9.818, 10.909], [3.553, 5.982, 6.577], [5.465, 12.18, 3.25], [1.992, 7.323, 8.405], [10.708, 8.18, 9.532], [5.96, 4.143, 10.82], [7.309, 12.075, 5.295]]}}, "notes_on_the_results": {"known_limit": "A later test found that the cells of amorphous Ge₂₃Te₄₁S₃₆ have partly unmixed. On average, Te is 67% of the atoms in a cell's richer half and 20% in the other, where a random mix would give about 49% and 33%. The means over the cells may therefore depend on their size, and needn't be a uniform film's. "}, "run_times": ["melt and quench on a learned NEP in LAMMPS, and an anneal on PET-MAD-S 1.6, 6 runs (100 atoms): 942 to 2,026 s each on 4 vCPUs (AMD EPYC).", "r²SCAN+rVV10 relaxation in VASP, 6 runs (100 atoms): 963 to 1,762 s each on 16 vCPUs (AMD EPYC, Intel Xeon).", "r²SCAN response to a field in VASP, 3 runs (100 atoms): 3,337 to 8,809 s each on 16 vCPUs (AMD EPYC).", "r²SCAN+rVV10 elastic constants in VASP, 6 runs (100 atoms): 869 to 1,683 s each on 16 vCPUs (AMD EPYC, Intel Xeon).", "HSE06 levels in VASP, 4 runs (100 atoms): 149 to 265 s each on 16 vCPUs (AMD EPYC).", "r²SCAN optical spectrum in VASP, 4 runs (100 atoms): 633 to 903 s each on 16 vCPUs (AMD EPYC).", "r²SCAN+rVV10 force constants in VASP, 2 runs (100 atoms): 639 to 1,025 s each on 16 vCPUs (AMD EPYC, Intel Xeon).", "r²SCAN response to a field in VASP, with no result: 5,976 s on 16 vCPUs (Intel Xeon)."]}